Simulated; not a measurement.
{"formula": "SmZrF7", "space_group": "P2_1", "property": "elastic stiffness", "method": {"name": "r²SCAN, from the stresses under strains of about 1% with the atoms relaxed, at 0 K", "program": "our DFT code", "known_error": "In our tests of r²SCAN on semiconductors and insulators without moments, the bulk modulus was typically 6% from the measured one (167 crystals), and the shear modulus 4%, mostly too high (57)."}, "notes": ["The constants are the independent ones, in Voigt's notation, with x along a and y in the plane of a and b.", "The first three moduli are a polycrystal's, as Hill's means of Reuss's and Voigt's bounds, and they give the sound speeds and the Debye temperature. The hydrostatic bulk modulus is a single crystal's, in the limit of zero pressure. The minimum conductivity is Cahill's estimate of what vibrations alone would carry in the same solid fully disordered, at high temperature, and isn't the crystal's.", "An elastically stable crystal can still have unstable vibrations.", "With 4f held in the core, any softening from those electrons' order or their response to a strain is left out. In our tests on 19 such crystals of trivalent lanthanides, eight of them elements, the bulk modulus was typically 4% from the measured one.", "The remaining notes are on the crystal's structure and ground state.", "Sm is calculated as trivalent, with its 4f electrons held in the core, so their moment and levels are left out. Its PAW file is pslibrary's, regenerated with an added f projector that was set by agreement with VASP.", "The gap in r²SCAN is usually too narrow, but the 4f levels that are left out, above all Pr's and Tb's, can really lie inside a wide gap, and make the real one narrower still."], "caution": "Some of these results are doubtful; see the notes after them.", "structure": {"cell": {"a": 6.164, "b": 5.811, "c": 8.333, "beta": 102.71}, "sites": [["Sm", "2a", 0.1551, 0, 0.1873], ["Zr", "2a", 0.3128, 0.9909, 0.7248], ["F", "2a", 0.0673, 0.224, 0.7109], ["F", "2a", 0.0526, 0.3096, 0.0246], ["F", "2a", 0.1004, 0.7224, 0.7084], ["F", "2a", 0.2641, -0.0016, 0.4786], ["F", "2a", 0.3576, 0.9853, 0.9713], ["F", "2a", 0.4491, 0.2512, 0.2675], ["F", "2a", 0.4412, 0.7273, 0.255]], "relaxed_in": "r²SCAN", "starting_structure": "a measured one from the Crystallography Open Database"}, "values": {"bulk_modulus_GPa": 51.7, "shear_modulus_GPa": 29.5, "young_modulus_GPa": 74.5, "poisson_ratio": 0.26, "elastically_stable": true, "elastic_constants_GPa": {"C11": 92.2, "C12": 56.0, "C13": 24.6, "C22": 65.6, "C23": 16.8, "C33": 132, "C44": 23.6, "C55": 21.7, "C66": 75.4, "C15": 5.5, "C25": 10.1, "C35": -7.7, "C46": 2.8}, "density_g_per_cm3": 4.27, "hydrostatic_bulk_modulus_GPa": 49.6, "bulk_modulus_bounds_GPa": [49.6, 53.8], "shear_modulus_bounds_GPa": [22.2, 36.9], "universal_anisotropy_index": 3.4, "bulk_over_shear_modulus": 1.75, "young_moduli_along_x_y_z_GPa": [43.3, 29.3, 120], "linear_compressibilities_along_x_y_z_per_TPa": [1.74, 13.1, 5.32], "longitudinal_sound_speed_km_per_s": 4.62, "transverse_sound_speed_km_per_s": 2.63, "mean_sound_speed_km_per_s": 2.92, "debye_temperature_K": 344, "minimum_lattice_thermal_conductivity_W_per_m_K": 0.86}, "ground_state": {"method": "r²SCAN", "program": "our DFT code", "energy_above_hull_meV_per_atom": 26, "magnetic_order_without_4f_moments": "none"}, "notes_on_the_results": {"notes": ["The crystal is so anisotropic that its polycrystal's shear modulus, and what follows from that, is only a rough guide.", "The remaining notes are on the crystal's structure and ground state.", "Another structure of this formula, one from the Materials Project in space group P2_1/c, lies 5 meV per atom below the crystal."]}, "run_times": {"this_property": ["Our DFT code, r²SCAN relaxation in a fixed cell for the elastic constants, 9 runs (18 atoms, 60 k-points): from 32 s (2 steps) to 2.4 min (8 steps) on 16 vCPUs, summing to 12 min."]}}